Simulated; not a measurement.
{"formula": "Ca4Ti4O11", "space_group": "P1", "property": "orbital make-up of the electronic states", "method": {"name": "r²SCAN+U (U = 1.4 eV on Ti), with Löwdin's projections of the states", "program": "our DFT code", "known_error": "In our tests on eleven compounds of Cr to Ni, VASP's U, which acts on other orbitals than our DFT code's, gave the d states 1 to 9 points more of the valence edge, in one made the lowest empty state another band's, and moved the d states' centre up by up to 0.4 eV and the anion's p down by up to 0.6 in the five where those were compared, while another choice of orbitals often changes a share by 10 to 60% of itself."}, "notes": ["Our DFT code projects the states on free atoms' orbitals, made orthogonal by Löwdin's method, and our own script averages over energy, so counts and shares are approximate.", "A shell's centre is the mean energy of the middle 80% of its filled states, over all its element's atoms, and its marks are the means around their 10% and 90% points. Its count includes its share of the bonds, so a formally empty shell has one too.", "What a shell has below the lowest energy that is counted, as in the 2s bands of N, O and F, is left out, so its count can be short.", "Energies are from the valence-band top, and states are counted down to −12 eV. A shell may have gaps between its marks, so its centre is a mean and needn't be a level. Weight in a distant band can pull a mark far out, and the centre too.", "The U lowers the filled states of the shell that it acts on and raises the empty ones, so these figures depend on its size.", "The shares of the highest filled and the lowest empty state are means over any states that are degenerate with them. Those within 0.3 eV can differ, since a flatter band nearby can outweigh that state.", "The rest of the states lies in shells that aren't named, such as most elements' outer s, or in no orbital, as between the atoms. Most metals' empty p shells aren't projected on, so their neighbours' counts and shares take in part of that weight.", "The empty d shell of Ca is projected on for the shares, and not for the counts.", "The d shell of Ca is wide enough to take in part of the neighbours' states, so its weight in the filled states can be too high.", "The remaining notes are on the crystal's structure and ground state.", "r²SCAN+U can choose the wrong magnetic order, or give one to a crystal that really has none.", "A U can give moments to a compound with one d electron that really has none, as it does the metal SrVO₃, and VO₂, whose ions really pair."], "caution": "The crystal's structure or ground state is in some doubt; see the notes after the results.", "structure": {"cell": {"a": 5.393, "b": 5.496, "c": 7.633, "alpha": 90.22, "beta": 89.75, "gamma": 89.49}, "sites": [["Ca", "1a", 0, 0, 0], ["Ca", "1a", 0.0031, 0.0813, 0.4979], ["Ca", "1a", 0.5035, 0.5955, 0.5013], ["Ca", "1a", 0.5254, 0.4969, 0.0164], ["Ti", "1a", 0.0113, 0.5401, 0.2525], ["Ti", "1a", 0.5027, 0.0454, 0.2566], ["Ti", "1a", 0.5133, 0.0267, 0.7624], ["Ti", "1a", 1.0036, 0.5455, 0.7553], ["O", "1a", 0.0938, 0.5572, 1.0036], ["O", "1a", 0.2087, 0.8582, 0.7125], ["O", "1a", 0.2222, 0.8359, 0.2923], ["O", "1a", 0.3064, 0.3403, 0.2975], ["O", "1a", 0.4209, 0.0756, 1.006], ["O", "1a", 0.5762, 0.0324, 0.5051], ["O", "1a", 0.6939, 0.7461, 0.7983], ["O", "1a", 0.7229, 0.7589, 0.2169], ["O", "1a", 0.7782, 0.2506, 0.7956], ["O", "1a", 0.8033, 0.2558, 0.2133], ["O", "1a", 0.9403, 0.5215, 0.5028]], "relaxed_in": "r²SCAN+U (U = 1.4 eV on Ti)", "starting_structure": "a calculated one from the Open Quantum Materials Database"}, "values": {"filled_shells": {"Ti 3d": {"electrons_per_atom": 2.0, "centre_eV": -5.14, "lower_mark_eV": -6.6, "upper_mark_eV": -0.8}, "O 2p": {"electrons_per_atom": 5.1, "centre_eV": -4.78, "lower_mark_eV": -6.5, "upper_mark_eV": -3.2}}, "shares_within_0.3_eV_of_the_valence_band_top_percent": {"Ti 3d": 68, "O 2p": 14, "Ca 3d": 8, "the rest": 10}, "shares_within_0.3_eV_of_the_conduction_band_bottom_percent": {"Ti 3d": 92, "O 2p": 5, "Ca 3d": 2, "the rest": 1}, "shares_of_the_highest_filled_state_percent": {"Ti 3d": 52, "O 2p": 18, "Ca 3d": 11, "the rest": 18}, "shares_of_the_lowest_empty_state_percent": {"Ti 3d": 95, "O 2p": 3, "Ca 3d": 2}}, "ground_state": {"method": "r²SCAN+U", "program": "our DFT code", "energy_above_hull_meV_per_atom": 72, "magnetic_order": "antiferromagnetic"}, "notes_on_the_results": {"notes": ["The remaining notes are on the crystal's structure and ground state.", "The electrons with a U may settle in several states, and this is the lowest that a search found in this cell."]}, "run_times": {"this_property": ["Our DFT code, r²SCAN+U single point with density of states, 2 runs (38 atoms, 72 k-points, 440-point k-mesh for the density of states, spin-polarised): 12 to 23 min each on 16 vCPUs.", "Of these, the runs added for the analysis of the shells (methods run: r²SCAN+U) used 6.2 vCPU-hours.", "Of these, the runs added for the analysis of the band edges (methods run: r²SCAN+U) used 3.3 vCPU-hours.", "A calculation may also rest on runs that weren't added for it."]}}